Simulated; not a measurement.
{"formula": "TmFeO3", "space_group": "Pnma", "property": "relaxed structure and ground state", "method": {"name": "PBE+U (U = 3.5 eV on Fe)", "program": "our DFT code", "in_general": "The crystal is relaxed with density functional theory in our DFT code, a plane-wave PAW code, using PBE+U, with spin. That is PBE, a GGA functional, with Dudarev's U of 2.4 eV on V, 2.8 eV on Cr, 3.9 eV on Mn, 3.5 eV on Fe, 3.32 eV on Co, 6.2 eV on Ni, 4.38 eV on Mo and 6.2 eV on W. DFT starts from a learned potential's guess (PET-MAD or PET-OMat) where that lies near the starting structure, and from the starting structure too where the guess goes far. A few collinear magnetic orders are tried wherever a moment survives, and the relaxation keeps the starting symmetry unless such an order, or an order of the orbitals, lowers it. All this is at 0 K, for perfectly ordered crystals, without zero-point energy, spin–orbit coupling or long-range dispersion forces. Each U acts on the metal's d orbitals, made orthogonal to its neighbours' orbitals. The values are those that Wang et al. use (2021, Sci. Rep. 11, 15496), but we refitted V's, Cr's and Fe's to measured enthalpies, since theirs act on other orbitals and are too strong on these. With a U the d electrons can settle in several states, so our DFT code searches for the lowest within the cell. Where its orbitals have less symmetry than the crystal, the atoms are free to follow.", "caveats": ["Holding 4f in the core leaves false steps in formation energy. Beyond La's own error against measurement, our sesquioxides in plain PBE are bound too weakly by 0.5 eV for each Pr, 0.3 for Nd and 0.2 for Sm or Lu, while Gd to Tm lie within 0.1.", "The steps are smaller in halides and alloys. The energy above competing phases mostly cancels these steps. A frozen 4f shell overstates the lanthanides' contraction. In our r²SCAN tests against measured cells, insulators' volumes were typically 2% too large with Pr or Nd and 1 to 2% too small with Dy to Tm, against 0.5% too large with Y, La or Lu.", "The reference energies of O₂, F₂, Cl₂ and each metal with a U, and most values of U, were fitted to measured formation enthalpies, which may have included this crystal's.", "Our PAW files hold the 4f electrons of Tm in the core, as those of a trivalent ion, so its 4f moments and levels are left out unless a method treats that shell by name."]}, "notes": ["Tm is calculated as trivalent, with its 4f electrons held in the core, so their moment and levels are left out. Its PAW file is pslibrary's, regenerated by Quantum ESPRESSO 7.5's atomic code with an added f projector that was set by agreement with VASP."], "values": {"volume_Å3_per_atom": 11.3, "density_g_per_cm3": 8.02, "formation_energy_eV_per_atom": -2.812, "band_gap_eV": 2.12, "least_direct_gap_eV": 2.12, "magnetic_order_without_4f_moments": "antiferromagnetic", "net_spin_moment_without_4f_moments_μB_per_formula_unit": 0.0, "largest_atomic_spin_moment_without_4f_moments_μB": 3.83}, "structure": {"cell": {"a": 5.604, "b": 7.67, "c": 5.256}, "sites": [["Tm", "4c", 0.0717, 0.25, 0.4778], ["Fe", "4a", 0, 0, 0], ["O", "4c", 0.4513, 0.25, 0.6247], ["O", "8d", 0.1934, 0.5638, 0.6907]], "relaxed_in": "PBE+U (U = 3.5 eV on Fe)", "starting_structure": "a measured one from the Crystallography Open Database", "before_relaxation": {"space_group": "Pnma", "cell": {"a": 5.576, "b": 7.584, "c": 5.251}, "sites": [["Tm", "4c", 0.0691, 0.25, 0.481], ["Fe", "4a", 0, 0, 0], ["O", "4c", 0.4559, 0.25, 0.6148], ["O", "8d", 0.1943, 0.5587, 0.6907]]}}, "measured": ["Measured at an unlisted temperature: a = 5.576 Å, b = 7.584 Å and c = 5.251 Å (Marezio et al., Acta Crystallographica B 26, 2008, 1970; COD 2107088). The relaxed volume is 1.7% larger. In the measured cell, the relaxed fractional coordinates put every atom within 0.06 Å of its measured place."], "notes_on_the_results": {"notes": ["Relaxed TmFeO₃: space group Pnma, 20 atoms in the primitive cell, 11.30 Å³ per atom, 8.02 g/cm³", "Neighbours: Tm has 8 O at 2.20 to 2.74 Å [1 more O at 3.24 Å]. Fe has 6 O (2 at 2.01, 2 at 2.04 and 2 at 2.05 Å) [FeO₆ octahedron]. O1 has 2 Fe at 2.04 Å and 2 Tm at 2.20 and 2.26 Å. O2 has 2 Fe at 2.01 and 2.05 Å and 3 Tm (1 at 2.24, 1 at 2.46 and 1 at 2.74 Å). The shortest Tm–Fe distance is 3.07 Å, Tm–Tm 3.69 Å and Fe–Fe 3.84 Å.", "Formation energy: −2.812 eV per atom, from hcp Tm (space group P6_3/mmc), Fe's fitted energy and O₂'s fitted energy.", "Holding 4f in the core leaves false steps in formation energy. Beyond La's own error against measurement, our sesquioxides in plain PBE are bound too weakly by 0.5 eV for each Pr, 0.3 for Nd and 0.2 for Sm or Lu, while Gd to Tm lie within 0.1. The steps are smaller in halides and alloys. The energy above competing phases mostly cancels these steps. A frozen 4f shell overstates the lanthanides' contraction. In our r²SCAN tests against measured cells, insulators' volumes were typically 2% too large with Pr or Nd and 1 to 2% too small with Dy to Tm, against 0.5% too large with Y, La or Lu.", "Magnetism: antiferromagnetic, with no net moment. Spins are opposed in all of the Fe–Fe pairs at 3.84 Å and in none at 5.26 Å. The spins form alternating (110) layers, 2.3 Å apart. The pairs that O bridges at over 140° are Fe–O–Fe at 3.84 Å (142°), all opposed. The moments within atomic spheres, whose radii are about 0.4 of each atom's shortest bond and so grow with it, are Fe ±3.83 μB. Tm's 4f moment is left out, since its 4f electrons are held in the core.", "This is the lowest state found from 18 collinear starts. On the structure relaxed from parallel spins, rougher runs with fewer k-points give the states these energies in meV per Fe, by the share of Fe–Fe pairs that are opposed: this order (all at 3.85 Å, none at 5.28 Å and none at 5.45 Å), −228; 5/6 at 3.85 Å, none at 5.28 Å and half at 5.45 Å, −199; 2/3 at 3.85 Å, none at 5.28 Å and all at 5.45 Å, −169; 2/3 at 3.85 Å, none at 5.28 Å and half at 5.45 Å, −157; parallel, 0. With each relaxed and with the full k-points, this state lies 234 meV per Fe below parallel spins. The list leaves out further states, from −156 up.", "Occupations of the d shells' natural orbitals, out of 1 for each spin, with U = 3.5 eV on Fe: Fe, majority 1.00 × 3, 0.99, 0.98 and minority 0.31, 0.29, 0.11, 0.10, 0.09.", "Band gap (PBE+U): 2.12 eV, direct, at the zone-boundary point k = (0, 0.5, 0.5). Here k is in the reciprocal axes of the conventional cell."]}, "run_times": {"this_calculation": ["Our DFT code, PBE+U single point, 18 runs: from 11 s (20 atoms, 72 k-points, light settings) to 2.8 min (20 atoms, 54 k-points, spin-polarised) on 4 vCPUs, summing to 14 min.", "Our DFT code, PBE+U single point, 7 runs (spin-polarised): from 10 s to 30 s (both of those: 40 atoms, 32 k-points, light settings) on 16 vCPUs, summing to 2.4 min.", "Our DFT code, PBE+U relaxation, 3 runs (20 atoms, spin-polarised): from 47 s (36 k-points, 8 steps) to 4.5 min (54 k-points, 18 steps) on 16 vCPUs, summing to 6.2 min.", "Our DFT code, PBE+U search for the lowest filling of the orbitals (20 atoms, 18 k-points, spin-polarised, light settings): 56 s on 4 vCPUs (AMD EPYC).", "Our DFT code, PBE+U single point with band energies, 2 runs (20 atoms, 180 k-points, spin-polarised): 13 s (bands at 35 k-points) and 36 s (bands at 101 k-points) on 16 vCPUs.", "Together these used 3.5 vCPU-hours."]}}